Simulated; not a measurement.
{"formula": "ZnInRhO4", "space_group": "Imma", "property": "electronic permittivity and Born charges", "method": {"name": "HSE06 perturbation theory, with the ions held, on the structure from r²SCAN", "program": "dft", "known_error": "In our tests of HSE06 on 19 crystals without moments, the electronic permittivity was typically 2% from the measured one, and at worst 35% too low."}, "notes": ["The indices and the reflectance, at normal incidence, hold well below the gap and above the vibrations, and the polarisability is by Clausius and Mossotti's relation. A single permittivity is a mean over directions, and the single index and the reflectance follow from the mean electronic permittivity. The principal indices are listed lowest first, and the birefringence is their spread.", "Tensors have x along a and y in the plane of a and b, and a Born tensor is that of the atom at its site's listed position, with a row for each direction of the field. An element's sites are numbered in the structure's order.", "The structure's stability wasn't tested in HSE06.", "The remaining notes are on the crystal's structure and ground state.", "The gap of an oxide of Zn, Cd, In or tetravalent Sn in r²SCAN is often half the real one."], "caution": "Some of these results are doubtful; see the notes after them.", "values": {"electronic_permittivity": 4.67, "refractive_index": 2.16, "principal_refractive_indices": [2.117, 2.132, 2.229], "birefringence": 0.112, "reflectance_below_the_gap": 0.135, "electronic_polarisability_Å3_per_formula_unit": 10.9, "electronic_permittivity_tensor": [[4.97, 0, 0], [0, 4.48, 0], [0, 0, 4.54]], "born_charges_e": [{"site": "Zn", "mean": 2.43, "tensor": [[2.14, 0, 0], [0, 2.71, 0], [0, 0, 2.43]]}, {"site": "In", "mean": 3.2, "tensor": [[3.0, 0, 0], [0, 3.4, 0.97], [0, 1.1, 3.21]]}, {"site": "Rh", "mean": 2.4, "tensor": [[3.21, 0, 0.25], [0, 1.82, 0], [0.26, 0, 2.18]]}, {"site": "O1", "mean": -2.02, "tensor": [[-2.28, 0, 0], [0, -2.3, 0.11], [0, 0.11, -1.47]]}, {"site": "O2", "mean": -2.0, "tensor": [[-1.9, 0, 0.1], [0, -1.67, 0], [0.13, 0, -2.44]]}]}, "structure": {"cell": {"a": 6.138, "b": 6.215, "c": 8.686}, "sites": [["Zn", "4e", 0, 0.25, 0.6192], ["In", "4a", 0, 0, 0], ["Rh", "4c", 0.25, 0.25, 0.25], ["O", "8h", 0, 0.0243, 0.2501], ["O", "8i", 0.2402, 0.25, 0.0122]], "relaxed_in": "r²SCAN", "starting_structure": "a calculated one from the Alexandria database"}, "ground_state": {"method": "r²SCAN", "program": "dft", "energy_above_hull_meV_per_atom": 30, "magnetic_order": "none"}, "notes_on_the_results": {"notes": ["Where the gap without exact exchange is narrow or closed, as it is here, HSE06's electronic permittivity can be far off."]}, "run_times": {"this_property": ["HSE06 single point (14 atoms, 48 k-points): 12 s on 16 vCPUs (AMD EPYC).", "HSE06 DFPT permittivity and Born charges with their ground state (14 atoms, 48 k-points, further k-points of its own for the field's response): 69 s on 16 vCPUs (AMD EPYC).", "Together these used 22 vCPU-minutes."]}}